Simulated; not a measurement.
{"formula": "Ce2IrIn8", "space_group": "P4/mmm", "property": "magnetic moments under pressure", "method": {"name": "r²SCAN, from cells of slightly less and more volume with the shape and atoms relaxed, at 0 K", "program": "dft", "known_error": "In our tests of r²SCAN on three strongly magnetic metals, the net moment's fall with pressure was within 12% of the measured one in two of them, but three times too small in YFe₂, and in 29 crystals whose d ln m/d ln V was 1 or more, another meta-GGA found no magnetic order in half, and typically differed by a factor of two in the rest."}, "notes": ["The values leave out spin–orbit coupling.", "The remaining notes are on the crystal's structure and ground state.", "r²SCAN leaves the 4f electron of trivalent Ce at the Fermi level, which can make an insulator a metal. A partly filled 4f shell has several states in r²SCAN, and a calculation can end in one that is up to 0.1 eV per atom above the lowest.", "r²SCAN can give a metal moments that are too large, or that the real one lacks, and can choose the wrong order."], "values": {"log_moment_slope_with_log_volume": 0.59, "hydrostatic_bulk_modulus_GPa": 68.6}, "measured": ["The measured bulk modulus is 69.4 GPa, at 295 K, by high-pressure x-ray diffraction, on a powder (Kumar et al., arXiv:cond-mat/0405043, 2004).", "A bulk modulus that is fitted to volumes under pressure depends on how fast the fit lets it rise with pressure, and can be off by several per cent. At room temperature it also tends to lie below its value at 0 K.", "Measured: bulk modulus 69.4 GPa (tetragonal Ho2CoGa8 type, powder, 295 K, high-pressure x-ray diffraction)."], "structure": {"cell": {"a": 4.705, "c": 12.192}, "sites": [["Ce", "2g", 0, 0, 0.3063], ["Ir", "1a", 0, 0, 0], ["In", "2e", 0, 0.5, 0.5], ["In", "2h", 0.5, 0.5, 0.3057], ["In", "4i", 0, 0.5, 0.1204]], "relaxed_in": "r²SCAN", "starting_structure": "a measured one from the Crystallography Open Database"}, "ground_state": {"method": "r²SCAN", "program": "dft", "energy_above_hull_meV_per_atom": 0, "magnetic_order": "antiferromagnetic"}, "notes_on_the_results": {"notes": ["With 2% less and more volume (steps of 0.02 in ln V), and the shape and atoms relaxed, in the same magnetic order, the pressure changes by +1.44 and −1.30 GPa, which is a bulk modulus of 68.6 GPa. Each 1% of volume changes a by 0.33% and c by 0.35%.", "The integral of the spin density's size, which is 0.21 μB per atom, changes by −1.19% when squeezed and by +1.18% when stretched, so d ln m/d ln V is 0.59."]}, "run_times": {"this_property": ["r²SCAN relaxation in a fixed cell, 5 runs (22 atoms, 243 k-points, spin-polarised): from 1.7 min (1 step) to 4.3 min (4 steps) on 16 vCPUs (AMD EPYC), summing to 16 min."]}}